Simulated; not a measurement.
{"title": "The residual resistivity of amorphous Ni60Al15O25", "composition, at.%": {"Ni": 60.0, "Al": 15.0, "O": 25.0}, "series": ["The residual resistivity of amorphous Ni–Al–O with Ni:Al about 4:1", "The residual resistivity of amorphous Ni–Al–O with about 25 at.% O"], "method": "The Kubo–Greenwood formula, summed by our own script on the levels and velocities of plane-wave PAW DFT in VASP 6.6.1, in PBEsol, r²SCAN and LDA, all on structures that PBEsol relaxed at 520 eV on 2×2×2 k-points. Each method has one self-consistent run on each cell, on 8 other inequivalent k-points, at 400 eV, with a Gaussian smearing of 0.1 eV and the PBE PAW datasets O, Al and Ni. The moments are collinear and began parallel, but were free to turn over, and no other magnetic order was tried. Each spin's resistivity is fitted alone, and the two are combined in parallel, as if no spin flipped. PBEsol comes first, since r²SCAN tends to overestimate metals' moments. Since weak moments are easily lost, each run's charge first settled without spin, and moments of 0.4 μB on each Ni then had 20 steps of plain mixing, before Pulay's. The atoms' relaxation lacked that care, and may have had smaller moments or none. A periodic cell conducts perfectly by itself, so each one's conductivity, as a mean over directions, was summed with an added scattering rate η of 0.1 to 0.5 eV (a Lorentzian's half width), and fitted to 1/(ρ + aη) + cη. The result is the cells' mean ρ, and the extrapolation is our own. The atoms are at rest, so it leaves out phonons, as well as grain boundaries, surfaces, spin–orbit coupling and localisation beyond the cell.", "structures found by": "Three glasses of 140 atoms in a cube were quenched on the learned potential PET-MAD-XS, which has no spin, with every mass set to 40 u. Each random packing was held at 3200 K for 4 ps, cooled to 960 K at a fixed volume, in 20 ps, and then further at zero pressure. The learned potential PET-MAD relaxed its atoms, and PBEsol then relaxed those and its volume. That is a far faster quench than any real one, and a deposited film may be less dense, differently ordered, partly crystalline or of several phases.", "our tests": "We haven't tested the size of the glass's cell, or the speed of its quench.", "lab check": "This method missed its lab check on glasses. r²SCAN (or PBEsol, for one with moments) was off by a factor of 1.5 on average, where our limit for passing is 1.35, against the measured resistivities of 14 amorphous alloys of transition metals with Si, Al or N. It was too low for 12 of them, and sevenfold too low for the richest in Si. It also put two of Ti with Si in the wrong order, among three pairs that differ only in composition. All were of two elements, only one had N, and none had Cu, Ru, Rh, Ir, B, C, O or two transition metals.", "doubts": ["Its moments began parallel, and its electrons' spins never flip. Unaligned moments or spin–orbit coupling could raise the value. r²SCAN tends to overestimate metals' moments.", "Some of these results are doubtful; see the notes after them."], "results": {"PBEsol": {"the residual resistivity, in µΩ·cm": 182, "the same from each cell alone, µΩ·cm": [184, 185, 178], "the same from η of 0.2 to 0.6 eV, µΩ·cm": 186, "the same for each spin alone, along the starting moments and against them, as a mean over the cells with spin, µΩ·cm": [450, 310], "states at the Fermi level, per eV and atom": 1.0, "mean and largest size of an atom's moment, μB": [0.37, 0.88], "each cell's net moment and the sum of its atoms' moments' sizes, μB": [[53.1, 53.2], [52.1, 52.2], [51.9, 52.0]]}, "r²SCAN": {"the residual resistivity, in µΩ·cm": 201, "the same from each cell alone, µΩ·cm": [243, 195, 165], "the same from η of 0.2 to 0.6 eV, µΩ·cm": 200, "the same for each spin alone, along the starting moments and against them, as a mean over the cells with spin, µΩ·cm": [420, 400], "states at the Fermi level, per eV and atom": 0.62, "mean and largest size of an atom's moment, μB": [0.45, 1.08], "each cell's net moment and the sum of its atoms' moments' sizes, μB": [[64.0, 64.2], [62.6, 62.8], [62.6, 62.8]]}, "LDA": {"the residual resistivity, in µΩ·cm": 203, "the same from each cell alone, µΩ·cm": [198, 197, 214], "the same from η of 0.2 to 0.6 eV, µΩ·cm": 203, "the same for each spin alone, along the starting moments and against them, as a mean over the cells with spin, µΩ·cm": [620, 300], "states at the Fermi level, per eV and atom": 1.1, "mean and largest size of an atom's moment, μB": [0.35, 0.8], "each cell's net moment and the sum of its atoms' moments' sizes, μB": [[49.0, 49.0], [48.2, 48.3], [48.7, 48.8]]}}, "the methods' range, as % of their mean": 11, "the relaxed cells, in PBEsol": {"density, g/cm³": 6.48, "shortest and typical distance from an atom of the first element to the nearest of the second, Å": {"Al–Al": [2.64, 2.83], "Al–O": [1.71, 1.77], "Al–Ni": [2.3, 2.78], "O–O": [2.3, 2.55], "O–Ni": [1.82, 1.99], "Ni–Ni": [2.24, 2.32]}}, "the first cell": {"vectors, Å": [[11.566, 0.0, 0.0], [0.0, 11.566, 0.0], [0.0, 0.0, 11.566]], "atoms, Å": [["O", 9.12, 4.89, 10.5], ["O", 1.18, 8.52, 2.22], ["O", 8.16, 2.87, 3.59], ["O", 0.8, 1.73, 8.57], ["O", 11.31, 2.5, 10.91], ["O", 3.65, 0.33, 1.21], ["O", 1.67, 0.77, 11.23], ["O", 10.44, 7.52, 4.79], ["O", 7.87, 8.38, 0.23], ["O", 10.35, 7.2, 1.35], ["O", 11.28, 4.6, 0.53], ["O", 8.5, 2.27, 10.62], ["O", 3.11, 10.11, 3.03], ["O", 8.01, 5.76, 1.43], ["O", 1.37, 10.24, 4.94], ["O", 9.72, 9.0, 9.78], ["O", 7.1, 1.07, 1.68], ["O", 1.77, 2.79, 1.45], ["O", 10.33, 0.1, 9.93], ["O", 8.47, 8.4, 2.98], ["O", 9.97, 5.18, 3.2], ["O", 7.74, 10.94, 10.62], ["O", 7.2, 8.25, 9.05], ["O", 9.68, 0.66, 3.43], ["O", 2.11, 6.72, 0.57], ["O", 0.86, 0.06, 2.31], ["O", 0.44, 8.36, 10.9], ["O", 2.67, 9.6, 0.18], ["O", 0.99, 10.72, 9.68], ["O", 9.62, 0.72, 1.01], ["O", 3.52, 7.2, 3.1], ["O", 0.87, 5.84, 2.95], ["O", 10.79, 10.12, 0.61], ["O", 10.86, 9.81, 3.14], ["O", 9.11, 3.26, 1.41], ["Al", 3.99, 10.12, 1.41], ["Al", 10.62, 11.26, 2.08], ["Al", 2.25, 8.01, 10.86], ["Al", 11.05, 5.63, 1.88], ["Al", 8.98, 0.61, 10.95], ["Al", 8.46, 4.41, 2.6], ["Al", 0.32, 1.02, 10.1], ["Al", 1.1, 3.6, 11.53], ["Al", 8.58, 7.44, 1.49], ["Al", 2.62, 10.95, 10.51], ["Al", 9.84, 3.48, 11.37], ["Al", 4.49, 11.49, 8.16], ["Al", 11.08, 9.97, 10.4], ["Al", 8.72, 1.7, 2.25], ["Al", 2.02, 6.99, 2.29], ["Al", 8.03, 9.2, 10.29], ["Al", 2.02, 1.04, 1.38], ["Al", 10.73, 5.73, 4.76], ["Al", 9.66, 9.07, 4.22], ["Al", 1.25, 10.04, 3.18], ["Al", 11.42, 8.56, 1.07], ["Ni", 9.5, 4.88, 6.7], ["Ni", 6.92, 9.59, 2.81], ["Ni", 3.13, 11.22, 4.74], ["Ni", 4.96, 10.28, 10.29], ["Ni", 4.88, 9.82, 3.94], ["Ni", 3.53, 6.37, 9.38], ["Ni", 0.93, 9.68, 8.11], ["Ni", 8.17, 4.79, 8.89], ["Ni", 5.6, 0.11, 5.39], ["Ni", 3.48, 3.4, 4.47], ["Ni", 8.19, 1.07, 6.58], ["Ni", 4.5, 9.73, 6.35], ["Ni", 0.63, 3.6, 8.29], ["Ni", 2.6, 1.78, 8.18], ["Ni", 1.2, 5.59, 9.63], ["Ni", 3.56, 5.32, 5.65], ["Ni", 5.57, 3.75, 5.84], ["Ni", 1.76, 6.72, 5.84], ["Ni", 5.3, 6.54, 0.37], ["Ni", 6.15, 3.8, 8.47], ["Ni", 6.84, 2.04, 4.78], ["Ni", 6.32, 6.54, 9.28], ["Ni", 4.01, 3.01, 11.39], ["Ni", 2.15, 9.01, 6.16], ["Ni", 6.47, 11.09, 0.69], ["Ni", 7.25, 5.25, 11.21], ["Ni", 10.1, 9.3, 7.92], ["Ni", 6.45, 5.78, 2.63], ["Ni", 3.31, 9.36, 8.58], ["Ni", 4.4, 1.48, 3.76], ["Ni", 5.98, 1.7, 7.26], ["Ni", 2.42, 5.28, 7.64], ["Ni", 7.96, 2.2, 8.78], ["Ni", 9.24, 2.98, 5.17], ["Ni", 3.17, 5.28, 11.53], ["Ni", 11.21, 7.45, 9.3], ["Ni", 1.8, 1.68, 4.77], ["Ni", 9.93, 2.6, 7.39], ["Ni", 10.11, 0.18, 7.75], ["Ni", 5.39, 4.37, 1.07], ["Ni", 7.85, 8.61, 7.3], ["Ni", 8.1, 11.44, 4.37], ["Ni", 7.06, 7.55, 4.12], ["Ni", 9.51, 6.88, 7.85], ["Ni", 5.53, 2.09, 1.57], ["Ni", 5.16, 7.87, 2.55], ["Ni", 6.87, 9.64, 5.3], ["Ni", 0.11, 5.74, 7.27], ["Ni", 7.65, 4.94, 4.94], ["Ni", 5.63, 5.9, 4.89], ["Ni", 4.03, 3.51, 7.52], ["Ni", 10.47, 5.13, 9.16], ["Ni", 1.67, 7.48, 8.16], ["Ni", 5.6, 3.64, 3.41], ["Ni", 5.92, 7.7, 6.25], ["Ni", 0.46, 1.38, 6.74], ["Ni", 2.06, 3.38, 6.3], ["Ni", 3.92, 7.68, 4.86], ["Ni", 5.62, 8.97, 8.31], ["Ni", 6.18, 0.18, 3.04], ["Ni", 8.71, 7.06, 5.69], ["Ni", 6.47, 2.76, 10.8], ["Ni", 4.73, 0.82, 11.24], ["Ni", 2.84, 3.88, 9.57], ["Ni", 5.96, 8.81, 0.62], ["Ni", 4.7, 8.05, 10.31], ["Ni", 7.68, 3.42, 6.81], ["Ni", 3.81, 1.56, 6.11], ["Ni", 2.44, 11.26, 6.99], ["Ni", 10.21, 0.79, 5.33], ["Ni", 11.51, 10.53, 6.17], ["Ni", 4.12, 5.41, 3.13], ["Ni", 4.65, 2.12, 9.3], ["Ni", 5.08, 4.77, 10.24], ["Ni", 3.48, 3.33, 2.13], ["Ni", 7.26, 5.87, 7.06], ["Ni", 5.0, 5.63, 7.5], ["Ni", 9.02, 10.33, 6.18], ["Ni", 6.79, 10.89, 7.33], ["Ni", 1.51, 4.78, 4.46], ["Ni", 11.43, 8.03, 6.48], ["Ni", 3.76, 7.52, 7.18], ["Ni", 11.42, 3.64, 5.85], ["Ni", 6.42, 0.47, 9.51]]}, "notes_on_the_results": {"doubts": ["In r²SCAN the cells have so few levels near the Fermi level, in one spin, that the extrapolation is doubtful.", "Its elements have begun to part, on the scale of the whole cell, so the value may depend on the cell's size."]}, "run_times": ["melting and quenching, on the learned potential PET-MAD-XS, 3 runs (140 atoms): 905 to 1,366 s each on 4 vCPUs (AMD EPYC, Intel Xeon).", "relaxations with the learned potential PET-MAD, and not DFT, 3 runs (140 atoms): 21 to 33 s each on 4 vCPUs (Intel Xeon).", "PBEsol test for moments, in VASP, 3 runs (140 atoms): 893 to 1,249 s each on 32 vCPUs (AMD EPYC).", "PBEsol relaxation, in VASP, 4 runs (140 atoms): 2,121 to 5,752 s each on 32 vCPUs (AMD EPYC, Intel Xeon).", "r²SCAN single point with optical matrix elements, in VASP, 3 runs (140 atoms): 6,062 to 7,618 s each on 32 vCPUs (AMD EPYC, Intel Xeon).", "PBEsol single point with optical matrix elements, in VASP, 3 runs (140 atoms): 2,897 to 4,507 s each on 32 vCPUs (AMD EPYC).", "LDA single point with optical matrix elements, in VASP, 3 runs (140 atoms): 2,981 to 4,638 s each on 32 vCPUs (AMD EPYC, Intel Xeon)."]}